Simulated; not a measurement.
{"formula": "GaAl7N8", "space_group": "Cm", "property": "barrier to an ion's migration", "of": {"ion": "Al", "charge": 3, "mechanism": "vacancy", "path": "the easiest that leads in all three directions"}, "method": {"name": "r²SCAN in a supercell, on paths from nudged elastic bands in the learned potential PET-MAD", "program": "The DFT code, with UPET 0.3.1 and ASE 3.30 for the paths"}, "notes": ["The barrier is the least energy, above the lowest form of one isolated vacancy, at which the hops that were found join into one network in three directions. The energy to make the vacancy, its binding to other defects, and zero-point motion are left out.", "The supercell has 64 atoms and repeats every 9.6 Å, with the crystal's lattice held. The vacancy is made by removing Al³⁺, against a uniform background charge, so no polaron goes with it. A real vacancy may take a lower charge than that.", "The potential's own values and the size corrections come from structures that the learned potential PET-MAD relaxed and DFT didn't. The potential was trained on r²SCAN, and has no notion of charge.", "Each energy has its own size correction, for the strain between the defect and its periodic copies, which the potential finds in a cell of 320 atoms. By a sum over point charges, the charge's interaction with its copies makes the barrier too high by about 1.8 eV divided by the static permittivity, which wasn't calculated.", "An element's sites are numbered in the order in which the structure lists them.", "Fixed settings of the search for hops, unless a run says otherwise: BFGS relaxes the defect's forms to 0.015 eV/Å or for 150 steps, whichever comes first. A band starts with 5 to 9 images between its ends, and has springs of 1 eV/Å² and the improved tangent. FIRE moves it to 0.3 eV/Å or for 25 steps, and then, with its top image climbing and looser limits for the others, to 0.04 eV/Å or for 80 steps. A band that passes a resting place is split there. A top image that hasn't settled is then moved on its own, by BFGS. A hop is given up if its ends relax to other places, if over 0.12 eV/Å is left on its top image, or if an atom jumps over 2.2 Å between images. In a larger cell BFGS relaxes each form and saddle to 0.01 eV/Å or for 110 steps, with a saddle kept from moving along its band. Any band still running 120 minutes into the search is stopped, and so is any relaxation at 180 minutes.", "Fixed settings of DFT's correction of a hop: it takes up to 10 quasi-Newton steps, which start from the potential's force constants and move no atom over 0.2 Å. They end once the next is predicted to change the energy by under 0.02 eV, or 0.06 after the last that is allowed, and that change is added. A saddle whose first forces reach 0.15 eV/Å (rms) is also tested by a step off it, if any step is left.", "The remaining notes are on the crystal's structure and ground state.", "The gap in r²SCAN is typically 20 to 30% too narrow, by our tests."], "caution": "Some of these results are doubtful; see the notes after them.", "values": {"barrier_in_all_three_directions_eV": 2.48, "hops_calculated_in_DFT": [{"between": "Al5 and Al1", "length_Å": 3.11, "direction": "along ⟨112⟩", "saddle_above_the_lowest_form_eV": 1.95}, {"between": "Al2 and Al4", "length_Å": 3.12, "direction": "along ⟨112⟩", "saddle_above_the_lowest_form_eV": 2.09}, {"between": "Al3 and Al1", "length_Å": 3.12, "direction": "along b", "saddle_above_the_lowest_form_eV": 2.12}, {"between": "Al5 and Al1", "length_Å": 3.12, "direction": "along ⟨112⟩", "saddle_above_the_lowest_form_eV": 2.16}, {"between": "Al3 and Al5", "length_Å": 3.13, "direction": "along ⟨112⟩", "saddle_above_the_lowest_form_eV": 2.2}, {"between": "Al3 and Al5", "length_Å": 3.1, "direction": "along ⟨112⟩", "saddle_above_the_lowest_form_eV": 2.25}, {"between": "Al3 and Al4", "length_Å": 3.07, "saddle_above_the_lowest_form_eV": 2.42}, {"between": "Al2 and Al4", "length_Å": 3.12, "direction": "along ⟨112⟩", "saddle_above_the_lowest_form_eV": 2.46}, {"between": "Al3 and Al4", "length_Å": 3.09, "saddle_above_the_lowest_form_eV": 2.48}, {"between": "Al5 and Al2", "length_Å": 3.09, "saddle_above_the_lowest_form_eV": 2.49}, {"between": "Al3 and Al2", "length_Å": 3.08, "direction": "in the ac plane", "saddle_above_the_lowest_form_eV": 2.5}, {"between": "Al5 and Al4", "length_Å": 3.08, "direction": "in the ac plane", "saddle_above_the_lowest_form_eV": 2.52}, {"between": "Al1 and Al4", "length_Å": 3.09, "saddle_above_the_lowest_form_eV": 2.58}, {"between": "Al5 and Al2", "length_Å": 3.08, "saddle_above_the_lowest_form_eV": 2.59}, {"between": "Al5 and Al4", "length_Å": 3.08, "direction": "in the ac plane", "saddle_above_the_lowest_form_eV": 2.65}, {"between": "Al1 and Al4", "length_Å": 3.07, "saddle_above_the_lowest_form_eV": 2.68}, {"between": "Al1 and Al2", "length_Å": 3.08, "direction": "in the ac plane", "saddle_above_the_lowest_form_eV": 2.68}], "energy_above_the_lowest_form_eV": {"Al3": 0.0, "Al5": 0.13, "Al1": 0.13, "Al2": 0.19, "Al4": 0.22}, "neighbours_of_the_moving_ion": {"at_the_limiting_saddle": "2 N at 1.72 to 1.83 Å, 1 more N at 2.37 Å and 2 Al at 2.54 to 2.86 Å", "nearest_other_atom_there": "N at 2.62 Å", "nearest_N_there_had_they_not_moved": "1.43 to 1.69 Å", "nearest_N_when_it_is_on_its_lattice_site": "4 at 1.89 Å"}, "size_correction_in_the_barrier_eV": -0.3, "by_the_learned_potential_alone": {"barrier_in_all_three_directions_eV": 2.61, "energies_along_the_limiting_hop_without_size_correction_eV": [0.0, 1.33, 2.91, 2.24, 1.12, 0.8, 0.04], "limiting_hop_bows_by_Å": 0.4}}, "structure": {"cell": {"a": 10.018, "b": 6.231, "c": 7.364, "beta": 132.88}, "sites": [["Ga", "2a", 0, 0, 0], ["Al", "2a", 0.0854, 0, 0.6667], ["Al", "2a", 0.5012, 0, 0.0005], ["Al", "2a", 0.5827, 0, 0.666], ["Al", "4b", 0.2511, 0.2502, 0.5007], ["Al", "4b", 0.3348, 0.2494, 0.1681], ["N", "2a", 0.3109, 0, 0.0007], ["N", "2a", 0.3929, 0, 0.6667], ["N", "2a", 0.8053, 0, 1], ["N", "2a", 0.8928, 0, 0.6602], ["N", "4b", 0.0613, 0.2506, 0.5007], ["N", "4b", 0.1471, 0.2547, 0.1709]], "relaxed_in": "r²SCAN", "starting_structure": "an ordered model of a disordered alloy, made by putting other elements into a structure from the Materials Project or the Crystallography Open Database and relaxing it with the learned potential PET-OMat"}, "ground_state": {"method": "r²SCAN", "program": "dft", "energy_above_hull_meV_per_atom": 3, "magnetic_order": "none"}, "notes_on_the_results": {"notes": ["As the potential relaxes it, without DFT, the vacancy is lowest at Al3. It is 0.05 eV higher at Al5, 0.08 eV higher at Al1, 0.09 eV higher at Al2 and 0.10 eV higher at Al4.", "On the potential's vacancy and saddle, r²SCAN found forces of 0.62 eV/Å (rms). Relaxing them in r²SCAN moved atoms by up to 0.10 Å. That took 2 steps for the vacancy and 2 steps for the saddle.", "The easiest path, which crosses the crystal along b, takes 2.12 eV, by a calculation that rests partly on structures which only the potential relaxed.", "In the supercell the potential has 2.26 eV for the saddle that limits its own easiest path, and on the same structures, with no atom moved, a second potential, PET-OMat, has 2.08 eV.", "The search follows a limited number of forms and hops, and can miss a lower path. Of 31 candidate hops, 21 were followed to a saddle."]}, "run_times": {"this_property": ["The learned potential PET-MAD, relaxations and nudged elastic bands for a vacancy's hops (63 atoms, at least 21 paths, minima and saddles relaxed again with 319 atoms): 22 min on 16 vCPUs (AMD EPYC).", "The learned potential PET-MAD, finite-difference Hessian to precondition DFT's steps, 22 runs (63 atoms): 33 to 59 s each on 4 vCPUs, summing to 17 min.", "r²SCAN single point, 87 runs (63 atoms, 1 k-point, charged cell): 8 to 18 s each on 4 vCPUs, summing to 16 min.", "Together these used 8.0 vCPU-hours."]}}